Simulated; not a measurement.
{"formula": "Ba4Nb2O9", "space_group": "P6_3/m", "property": "core-level binding energy in X-ray photoemission", "of": {"line": "O 1s"}, "method": {"name": "HSE06 without the valence electrons' spin–orbit coupling, with a core electron taken out of one atom in a supercell of 90 atoms, and the valence electrons relaxed (ΔSCF)", "program": "dft", "known_error": "In our tests without moments, this calculation in HSE06 missed 25 measured lines of B to Ti by 0.45 eV on average, mostly on the low side."}, "notes": ["The hole leaves the supercell charged. The DFT code adds 0.41 eV for its periodic images, with the electrons' permittivity of 3.5 to 3.9 that it gives in r²SCAN.", "Counted from the valence band's top, an energy tells as much of that top as of the atom's charge, and a spectrum that is counted from the Fermi level would lie higher.", "The sites of O are numbered as the structure lists them, and a value without a site is the mean over its atoms.", "The energies are the calculation's own, with no measured line to set their scale. In the supercell, the DFT code's search for a lower state of the electrons was off. Satellites, vibrations and surfaces are left out.", "The remaining notes are on the crystal's structure and ground state.", "In a wide-gap oxide of Ti, V, Nb, Ta, Mo or W, the gap in r²SCAN is typically 0 to 15% below the measured edge of absorption, by our tests."], "structure": {"cell": {"a": 6.089, "c": 16.547}, "sites": [["Ba", "2a", 0, 0, 0.25], ["Ba", "2b", 0, 0, 0], ["Ba", "4f", "1/3", "2/3", 0.1351], ["Nb", "4f", "1/3", "2/3", 0.6591], ["O", "6h", 0.4733, 0.0431, 0.25], ["O", "12i", 0.1101, 0.3553, 0.6088]], "relaxed_in": "r²SCAN", "starting_structure": "a calculated one from the Materials Project"}, "values": {"binding_energy_from_the_valence_band_top_eV": 526.24, "binding_energy_from_the_valence_band_top_by_site_eV": {"O1": 526.02, "O2": 526.35}, "counted_from": "the valence band's top"}, "ground_state": {"method": "r²SCAN", "program": "dft", "energy_above_hull_meV_per_atom": 0, "magnetic_order": "none"}, "notes_on_the_results": {"notes": ["The same calculation in plain r²SCAN gives a mean of 527.63 eV. Part of that difference is the core's own, and alike in all of the element's crystals."]}, "run_times": {"this_property": ["HSE06 single point (30 atoms, 12 k-points): 24 s on 16 vCPUs (AMD EPYC).", "r²SCAN DFPT permittivity and Born charges with their ground state (30 atoms, 32 k-points, 32-point k-mesh for the density and further k-points of its own for the field's response): 25 s on 16 vCPUs (AMD EPYC).", "pydefect, image-charge correction: 2 s on 4 vCPUs (AMD EPYC).", "HSE06 ΔSCF core-level binding energy from a ground state and a spin-polarised core-hole run, 2 runs (90 atoms, 4 k-points): 45 to 53 min each on 32 vCPUs (Intel Xeon).", "r²SCAN single point (30 atoms, 12 k-points): 11 s on 4 vCPUs (AMD EPYC).", "r²SCAN ΔSCF core-level binding energy from a ground state and a spin-polarised core-hole run, 2 runs (90 atoms, 4 k-points): 1.9 min each on 16 vCPUs (AMD EPYC).", "Together these used 53 vCPU-hours."]}}